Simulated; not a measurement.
{"formula": "OsAs2", "space_group": "Pnnm", "property": "relaxed structure and ground state", "method": {"name": "PBEsol", "program": "dft", "in_general": "The crystal is relaxed with density functional theory in a plane-wave PAW code, using PBEsol, a GGA functional, with spin. DFT starts from a learned potential's guess (PET-MAD or PET-OMat) where that lies near the starting structure, and from the starting structure too where the guess goes far. A few collinear magnetic orders are tried wherever a moment survives, and the relaxation keeps the starting symmetry unless such an order lowers it. All this is at 0 K, for perfectly ordered crystals, without zero-point energy, spin–orbit coupling, a Hubbard U or long-range dispersion forces."}, "values": {"volume_Å3_per_atom": 16.81, "density_g_per_cm3": 11.2, "formation_energy_eV_per_atom": -0.239, "band_gap_eV": 0.66, "least_direct_gap_eV": 0.91, "magnetic_order": "none"}, "structure": {"cell": {"a": 5.42, "b": 6.187, "c": 3.007}, "sites": [["Os", "2a", 0, 0, 0], ["As", "4g", 0.1704, 0.365, 0]], "relaxed_in": "PBEsol", "starting_structure": "a measured one from the Crystallography Open Database", "before_relaxation": {"space_group": "Pnnm", "cell": {"a": 5.412, "b": 6.19, "c": 3.013}, "sites": [["Os", "2a", 0, 0, 0], ["As", "4g", 0.1701, 0.3671, 0]]}}, "measured": ["Measured at an unlisted temperature: a = 5.412 Å, b = 6.190 Å and c = 3.013 Å (Acta Chemica Scandinavica A 31, 253, 1977; COD 9009917). The relaxed volume is 0.1% smaller. In the measured cell, the relaxed fractional coordinates put every atom within 0.02 Å of its measured place."], "notes_on_the_results": {"notes": ["Relaxed OsAs₂: space group Pnnm, 6 atoms in the primitive cell, 16.81 Å³ per atom, 11.20 g/cm³", "Neighbours: Os has 6 As (2 at 2.44 and 4 at 2.48 Å) and 2 Os at 3.01 Å [OsAs₆ octahedron, angles 75 to 105°]. As has 3 Os (1 at 2.44 and 2 at 2.48 Å) and 1 As at 2.49 Å.", "Formation energy: −0.239 eV per atom, from hcp Os (space group P6_3/mmc) and grey As (space group R-3m).", "Magnetism: no moments survive from a start with parallel spins.", "Band gap (PBEsol): 0.66 eV, indirect, from a point near k = (0, 0.39, 0.19) to a point near k = (0.49, 0.5, 0.28). The least direct gap is 0.91 eV, at a point near k = (0.03, 0.26, 0.23). Here k is in the reciprocal axes of the conventional cell."]}, "run_times": {"this_calculation": ["The learned potential PET-MAD, first guess at the structure, which DFT may not use (6 atoms): 12 s on 4 vCPUs (AMD EPYC).", "PBEsol single point, 3 runs (6 atoms): from 4 s (90 k-points, spin-polarised) to 6 s (360 k-points) on 4 vCPUs (AMD EPYC), summing to 16 s.", "PBEsol relaxation (6 atoms, 168 k-points, 7 steps): 7 s on 4 vCPUs (AMD EPYC).", "PBEsol single point with band energies, 5 runs (6 atoms, 224 k-points): from 3 s (bands at 10 k-points) to 8 s (bands at 228 k-points) on 4 vCPUs (AMD EPYC), summing to 24 s.", "Together these used 3.9 vCPU-minutes."]}}